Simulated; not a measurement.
{"formula": "Ta2O5", "space_group": "C2/c", "property": "a dopant's or impurity's charge states, levels and formation energy", "of": {"defect": "Nb on Ta's site"}, "series": ["Guests on Ta's site in Ta2O5 (C2/c)", "Nb on Ta's site in different crystals"], "results": {"r²SCAN": {"method": {"name": "r²SCAN supercell at one k-point, searched from several starting structures in PBEsol, corrected for its size, and set against HSE06's band edges, with the energies of the states that are stable or nearly so from a larger supercell of 168 atoms", "program": "VASP 6.6.1 for the supercells and the alignment of the band edges, and our DFT code for the host's permittivities, gap in HSE06 and competing phases, with our own scripts for the search, the relaxations and the size correction", "known_error": "As it's run here, against 33 measured levels of 4d and 5d metals on a site (21 in Si or Ge), this method was 0.18 eV off on average, or 14% of the gap (35% at worst), and mostly too high, where guessing mid-gap is 26% off. Any that it didn't find in the gap (5) count as at its edge. That passed our mark. The tests of the method as it's run here weren't blind: the calculation, and our rules for which values count, were refined after results on those cases had been seen, though nothing was fitted to them. Formation energies were checked only for 8 interstitial 3d metals in Si, and were 0.43 eV (16%) from measured ones on average, and mostly too low.", "formation_energies": "They are VASP's, all raised by 0.13 eV, which is our DFT code's difference from it on single points at a charge of 0, each with its own elements. That is because VASP's PAW files here are lighter."}, "values": {"host_band_gap_in_HSE06_eV": 4.74, "stable_charges": [0, -1], "further_charges_may_be_stable": true, "transition_levels": [{"charges": "0/-1", "above_valence_band_eV": 4.29, "below_conduction_band_eV": 0.45}], "formation_energy_with_fermi_level_at_valence_band_top_eV": {"0": 0.11, "-1": 4.4}, "formation_energy_with_fermi_level_in_mid_gap_eV": 0.11, "growth_for_these_energies": {"favours_the_defect": "most", "chemical_potentials_from_elements_at_0_K_eV": {"Nb": -1.08, "Ta": -1.69}, "in_equilibrium_with": ["solid Ta₉NbO₂₅ (structure by analogy)"]}, "unpaired_electrons": {"0": 0, "-1": 1}}, "bader_charges": {"method": "Bader's partition of r²SCAN's density in our DFT code, on VASP's structures and spins, in units of e. They are usually much smaller than formal charges.", "by_the_cell's_charge": {"+2": {"guest": 2.85, "atom_that_it_replaces": 3.05, "nearest_neighbours": [{"element": "O", "count": 5, "mean_charge": -0.96, "in_the_perfect_crystal": -1.22}]}, "0": {"guest": 2.9, "atom_that_it_replaces": 3.05, "nearest_neighbours": [{"element": "O", "count": 6, "mean_charge": -1.21, "in_the_perfect_crystal": -1.23}]}, "−1": {"guest": 2.7, "atom_that_it_replaces": 3.05, "nearest_neighbours": [{"element": "O", "count": 6, "mean_charge": -1.22, "in_the_perfect_crystal": -1.23}]}}}, "second_code": {"method": "Our DFT code repeated the stable states in r²SCAN as single points on VASP's structures and spins, with its own PAW files and its own energies of the elements. It then searched each for a lower electronic state, with the spin free and the atoms held. The structures, the band edges, any change in a larger supercell and any hydrogen-like estimate are taken from the first calculation, so those aren't checked.", "levels_above_valence_band": {"(0/−1)": {"VASP_eV": 4.29, "dft_eV": 4.31, "difference_as_percent_of_the_gap": 0.3}}, "formation_energy_from_the_elements_in_mid_gap": {"VASP_eV": 0.59, "dft_eV": 0.72, "difference_as_percent": 21.6}, "search_by_charge": {"+2": "It found no state more than 0.05 eV lower.", "0": "It found no state more than 0.05 eV lower.", "−1": "It found no state more than 0.05 eV lower."}}, "g0w0": {"method": "Our DFT code ran G₀W₀ from r²SCAN, without spin–orbit coupling, on the host's own cell, with a k-mesh of 3×3×3, and on the defect's closed shells, with the supercell's 70 sites and one k-point. A closed shell's quasiparticle gives the level with the atoms held, and our own code corrects that for the cell's size, taking its charge as a point. VASP's energy of the relaxation that follows is added where an electron leaves, and subtracted where one arrives. A level that takes several electrons at once is the mean of its steps. These levels weren't converged in the cell's size or checked against measurements, and a d or f level can depend strongly on the functional from which G₀W₀ starts.", "host's_gap_eV": 4.9, "levels": {"(0/−1)": {"r²SCAN's_level_as_percent_of_HSE06's_gap": 91, "G₀W₀'s_level_above_its_valence_band_eV": 4.5, "as_percent_of_its_gap": 92, "steps": [{"from_charge": 0, "to_charge": -1, "G₀W₀'s_level_with_the_atoms_held_eV": 4.86, "r²SCAN's_relaxation_energy_eV": 0.4, "change_in_a_larger_supercell_eV": 0.05}]}}}}, "HSE06": {"method": {"name": "HSE06 supercell at one k-point, with the atoms relaxed from where r²SCAN left them after a search in PBEsol, and corrected for its size, with r²SCAN's changes of energy in a larger supercell of 168 atoms", "program": "Our DFT code, after the semilocal runs in VASP 6.6.1, with our own scripts for the search, the relaxations and the size correction", "known_error": "As it's run here, against 33 measured levels of 4d and 5d metals on a site (21 in Si or Ge), this method was 0.12 eV off on average, or 10% of the gap (32% at worst), and mostly too high, where guessing mid-gap is 26% off. Any that it didn't find in the gap (6) count as at its edge. That passed our mark. The tests of the method as it's run here weren't blind: the calculation, and our rules for which values count, were refined after results on those cases had been seen, though nothing was fitted to them."}, "values": {"host_band_gap_eV": 4.75, "stable_charges": null, "transition_levels": [{"charges": "+2/0", "above_valence_band_eV": null, "below_conduction_band_eV": null}, {"charges": "0/-1", "above_valence_band_eV": 4.32, "below_conduction_band_eV": 0.43}, {"charges": "-1/-2", "above_valence_band_eV": 4.7, "below_conduction_band_eV": 0.05}]}}, "DD-RSH-CAM": {"method": {"name": "DD-RSH-CAM supercell at one k-point, with the atoms relaxed from where r²SCAN left them after a search in PBEsol, and corrected for its size, with r²SCAN's changes of energy in a larger supercell of 168 atoms", "program": "Our DFT code, after the semilocal runs in VASP 6.6.1, with our own scripts for the search, the relaxations and the size correction", "known_error": "As it's run here, against 31 measured levels of 4d and 5d metals on a site (21 in Si or Ge), this method was 0.17 eV off on average, or 13% of the gap (32% at worst), and mostly too high, where guessing mid-gap is 25% off. Any that it didn't find in the gap (6) count as at its edge. That passed our mark. It gave no value for 2 more. The tests of the method as it's run here weren't blind: the calculation, and our rules for which values count, were refined after results on those cases had been seen, though nothing was fitted to them."}, "values": {"host_band_gap_eV": 5.64, "stable_charges": null, "transition_levels": [{"charges": "+2/0", "above_valence_band_eV": null, "below_conduction_band_eV": null}, {"charges": "0/-1", "above_valence_band_eV": 4.83, "below_conduction_band_eV": 0.81}, {"charges": "-1/-2", "above_valence_band_eV": 5.28, "below_conduction_band_eV": 0.37}]}}}, "formation_energy_from_the_elements_in_mid_gap": {"about": "The guest comes from its element at 0 K, and any atom that it replaces returns to its own, so no compound limits their chemical potentials. The Fermi level is in the middle of HSE06's gap, and each method has its own lowest charge there. The elements have r²SCAN's structures and magnetic orders in each method, but for weak moments and moves worth under 0.05 eV, and any change that r²SCAN found in a larger supercell is added in each. Unless it's noted otherwise, the r²SCAN and rev-vdW-DF2 values are VASP's, shifted by our DFT code's difference from it on single points in r²SCAN. The HSE06 value comes from the same code and supercells as its levels, with no dispersion forces. The rev-vdW-DF2 value comes from single points in VASP on r²SCAN's structures and spins, at each charge within 0.5 eV of the lowest in r²SCAN. HSE06's and rev-vdW-DF2's formation energies haven't been checked against measurements. HSE06's value rests on elemental Nb and Ta, and a hybrid is poorly suited to a metal with partly filled d bands.", "r²SCAN": {"program": "VASP, shifted towards our DFT code", "charge": 0, "energy_eV": 0.72}, "HSE06": {"program": "our DFT code", "charge": 0, "energy_eV": 0.71, "by_charge_with_fermi_level_at_valence_band_top_eV": {"0": 0.71, "−1": 5.03, "−2": 9.73}}, "rev-vdW-DF2": {"program": "VASP, shifted towards our DFT code", "charge": 0, "energy_eV": 0.65}, "agreement": {"on_the_sign": "they agree", "spread_eV": 0.07, "spread_as_percent_of_the_mean_size": 10}}, "explaining_quantities": {"about": "These are for the first supercell, and the charges that came out stable, except those whose energy is only an estimate. Each functional relaxes from the last one's structure, and stops once it's predicted to gain under 8 meV more (16 in r²SCAN, after its first step), so distances may be a few hundredths of an Å off its own minimum, or still the last one's. One k-point can split bonds that should be equal, by as much as 6% for a soft centre in a narrow gap, and so a splitting of that size doesn't show a real distortion. A guest's move off its site may be false too. Orbitals are Kohn–Sham ones at the supercell's one k-point, which misses the band edges, and count from that functional's own valence-band top with no correction for the cell's charge, so they aren't transition levels. The nearest atoms needn't all be bonded.", "host_band_edges_on_r²SCAN's_structure_with_the_mean_potentials_aligned": {"r²SCAN": {"valence_band_top_eV": 0.0, "conduction_band_bottom_eV": 3.63}, "HSE06": {"valence_band_top_eV": -0.72, "conduction_band_bottom_eV": 4.02}}, "host_static_permittivity_in_r²SCAN_principal_values": [20.1, 29.1, 47.3], "r²SCAN": {"moments_and_shares": "within VASP's atomic spheres", "nearest_atoms_of_the_replaced_atom_Å": {"O": [1.84, 1.91, 1.99, 1.99, 2.13, 2.16]}, "by_charge": {"+2": {"is_settled": false, "nearest_atoms_Å": {"O": [1.81, 1.85, 1.89, 2.1, 2.21, 2.22]}, "guest_off_its_site_Å": 0.24, "largest_move_of_a_host_atom_Å": 0.73, "the_cell's_moment_μB": 0, "highest_filled_orbital": {"eV": -0.08, "percent_on_the_guest": 0}, "lowest_empty_orbital": {"eV": 3.39, "percent_on_the_guest": 1}}, "0": {"no_atom_moved_in_this_functional": true, "nearest_atoms_Å": {"O": [1.82, 1.9, 1.99, 1.99, 2.15, 2.18]}, "guest_off_its_site_Å": 0.02, "largest_move_of_a_host_atom_Å": 0.02, "the_cell's_moment_μB": 0, "highest_filled_orbital": {"eV": -0.13, "percent_on_the_guest": 0}, "lowest_empty_orbital": {"eV": 3.6, "percent_on_the_guest": 31}}, "-1": {"nearest_atoms_Å": {"O": [1.83, 1.94, 2.0, 2.04, 2.17, 2.19]}, "guest_off_its_site_Å": 0.02, "largest_move_of_a_host_atom_Å": 0.06, "the_cell's_moment_μB": 1, "moment_on_the_guest_μB": 0.44, "highest_filled_orbital": {"eV": 3.42, "percent_on_the_guest": 43}, "lowest_empty_orbital": {"eV": 3.7, "percent_on_the_guest": 15}}}}, "HSE06": {"moments_and_shares": "Hirshfeld's and Voronoi's, in our DFT code", "nearest_atoms_of_the_replaced_atom_Å": {"O": [1.83, 1.91, 1.98, 1.99, 2.12, 2.15]}, "by_charge": {"+2": {"is_settled": false, "nearest_atoms_Å": {"O": [1.79, 1.84, 1.89, 2.08, 2.19, 2.22]}, "guest_off_its_site_Å": 0.24, "largest_move_of_a_host_atom_Å": 0.73, "the_cell's_moment_μB": 0, "highest_filled_orbital": {"eV": -0.09, "percent_on_the_guest": 0}, "lowest_empty_orbital": {"eV": 4.82, "percent_on_the_guest": 4}}, "0": {"is_settled": false, "nearest_atoms_Å": {"O": [1.8, 1.89, 1.98, 1.99, 2.16, 2.18]}, "guest_off_its_site_Å": 0.03, "largest_move_of_a_host_atom_Å": 0.02, "the_cell's_moment_μB": 0, "highest_filled_orbital": {"eV": -0.14, "percent_on_the_guest": 0}, "lowest_empty_orbital": {"eV": 4.74, "percent_on_the_guest": 23}}, "-1": {"is_settled": false, "nearest_atoms_Å": {"O": [1.82, 2.0, 2.02, 2.11, 2.17, 2.19]}, "guest_off_its_site_Å": 0.03, "largest_move_of_a_host_atom_Å": 0.12, "the_cell's_moment_μB": 1, "moment_on_the_guest_μB": 0.7, "highest_filled_orbital": {"eV": 3.51, "percent_on_the_guest": 56}, "lowest_empty_orbital": {"eV": 4.87, "percent_on_the_guest": 6}}, "-2": {"is_settled": false, "nearest_atoms_Å": {"O": [1.95, 2.0, 2.03, 2.12, 2.17, 2.18]}, "guest_off_its_site_Å": 0.09, "largest_move_of_a_host_atom_Å": 0.13, "the_cell's_moment_μB": 2, "moment_on_the_guest_μB": 1.18, "highest_filled_orbital": {"eV": 3.98, "percent_on_the_guest": 45}, "lowest_empty_orbital": {"eV": 4.84, "percent_on_the_guest": 4}}}}, "DD-RSH-CAM": {"moments_and_shares": "Hirshfeld's and Voronoi's, in our DFT code", "nearest_atoms_of_the_replaced_atom_Å": {"O": [1.82, 1.9, 1.98, 1.99, 2.12, 2.14]}, "by_charge": {"+2": {"is_settled": false, "nearest_atoms_Å": {"O": [1.78, 1.83, 1.88, 2.07, 2.18, 2.21]}, "guest_off_its_site_Å": 0.24, "largest_move_of_a_host_atom_Å": 0.72, "the_cell's_moment_μB": 0, "highest_filled_orbital": {"eV": -0.1, "percent_on_the_guest": 0}, "lowest_empty_orbital": {"eV": 5.73, "percent_on_the_guest": 5}}, "0": {"is_settled": false, "nearest_atoms_Å": {"O": [1.79, 1.88, 1.97, 1.99, 2.15, 2.16]}, "guest_off_its_site_Å": 0.02, "largest_move_of_a_host_atom_Å": 0.02, "the_cell's_moment_μB": 0, "highest_filled_orbital": {"percent_on_the_guest": 0}, "lowest_empty_orbital": {"eV": 5.65}}, "-1": {"is_settled": false, "nearest_atoms_Å": {"O": [1.81, 2.0, 2.01, 2.13, 2.17, 2.17]}, "guest_off_its_site_Å": 0.04, "largest_move_of_a_host_atom_Å": 0.12, "the_cell's_moment_μB": 1, "moment_on_the_guest_μB": 0.74, "highest_filled_orbital": {"eV": 3.56, "percent_on_the_guest": 59}, "lowest_empty_orbital": {"eV": 5.76, "percent_on_the_guest": 3}}, "-2": {"is_settled": false, "nearest_atoms_Å": {"O": [1.94, 2.01, 2.05, 2.14, 2.17, 2.19]}, "guest_off_its_site_Å": 0.09, "largest_move_of_a_host_atom_Å": 0.14, "the_cell's_moment_μB": 2, "moment_on_the_guest_μB": 1.29, "highest_filled_orbital": {"eV": 4.14, "percent_on_the_guest": 49}, "lowest_empty_orbital": {"eV": 5.73, "percent_on_the_guest": 3}}}}}, "structure": {"host": {"relaxed_in": "r²SCAN", "relaxed_by": "our DFT code", "cell": {"a": 12.823, "b": 4.867, "c": 5.535, "beta": 103.8}, "sites": [["Ta", "8f", 0.1403, 0.2463, 0.2657], ["O", "4e", 0, 0.1033, 0.25], ["O", "8f", 0.1103, 0.4453, 0.9752], ["O", "8f", 0.2049, 0.0705, 0.6276]], "starting_structure": "a calculated one from the Open Quantum Materials Database"}, "defect_in_r²SCAN": {"supercell_vectors_Å": [[6.411, -7.301, 0.028], [-7.755, -2.434, 5.341], [-5.068, -7.301, -5.397]], "the_16_nearest_atoms_from_the_guest_by_charge_Å": {"+2, not settled": [["O", 0.05, 1.11, -1.44], ["O", -1.77, -0.54, 0.07], ["O", 1.1, -1.4, -0.64], ["O", 0.12, 1.75, 1.15], ["O", 1.53, 1.31, 0.9], ["O", 0.4, -0.68, 2.08], ["O", -1.01, -1.52, -2.6], ["O", 2.88, -1.17, 1.45], ["O", -0.59, -3.17, 1.24], ["O", -2.82, 1.69, -1.14], ["Ta", 2.23, 0.16, 2.74], ["Ta", 0.76, -2.25, -2.62], ["Ta", -3.56, 0.2, -0.06], ["Ta", -0.6, -2.22, 2.82], ["O", 2.57, 1.77, -1.9], ["Ta", 2.99, -2.25, -0.08]], "0": [["O", 0.02, 0.97, -1.54], ["O", -1.77, -0.71, -0.07], ["O", -0.65, 1.5, 1.14], ["O", 1.04, -1.54, -0.72], ["O", 1.86, 0.9, 0.6], ["O", 0.37, -0.85, 1.97], ["Ta", 2.2, 0.04, 2.54], ["O", -1.09, -1.68, -2.76], ["O", -2.87, 1.51, -1.28], ["O", 2.88, -1.46, 1.43], ["Ta", -3.54, 0.0, -0.17], ["O", 1.03, 3.32, -0.72], ["O", -0.66, -3.36, 1.13], ["O", 2.53, 1.59, -2.09], ["Ta", 0.69, -2.39, -2.67], ["Ta", -0.65, -2.38, 2.7]], "-1": [["O", 0.01, 0.97, -1.55], ["O", -1.8, -0.73, -0.06], ["O", -0.68, 1.5, 1.14], ["O", 1.06, -1.58, -0.73], ["O", 1.88, 0.89, 0.61], ["O", 0.36, -0.87, 1.98], ["Ta", 2.19, 0.03, 2.53], ["O", -1.1, -1.68, -2.76], ["O", -2.89, 1.49, -1.29], ["O", 2.87, -1.47, 1.43], ["Ta", -3.54, -0.03, -0.18], ["O", 1.02, 3.32, -0.72], ["Ta", 0.67, -2.38, -2.64], ["O", -0.68, -3.37, 1.14], ["O", 2.52, 1.58, -2.09], ["Ta", -0.66, -2.39, 2.7]]}}}, "notes": {"on all the methods": ["Charges from +2 to −2 were calculated, in a supercell of 70 atoms whose images lie 9.7 Å apart. There, at one mean-value k-point, away from Γ, VASP relaxed 78 defect structures with PBEsol, and then, with r²SCAN, the best at each charge that the defect held. A relaxation stops, often at its first step in the second functional, once it is predicted to gain under 4 meV more in the first or 8 meV in the second (16 after its first step), and that gain is counted. One that runs out of steps may have up to 50 meV left. The size correction (after Kumagai and Oba) uses a static permittivity of 20 to 47 by axis. Of the structures in PBEsol, 32 began from random distortions, at charges of +2, 0, −1 and −2, and 13 of these came to no usable end. Where PBEsol left other forms near the best there, the lowest few were relaxed in r²SCAN too. That stage found no clearly lower state that is counted.", "An electron that might trap itself beside it wasn't sought.", "This Nb has no valence electron left to give once the defect's charge is 0, so at +2 the further holes are on the host's atoms.", "Only the nearest neighbours are listed, so longer bonds may be left out.", "Every value leaves out spin–orbit coupling, which in r²SCAN narrows the host's gap by 0.03 eV (1%).", "The host was relaxed with its symmetry kept. On a coarser k-mesh that both codes took, VASP's gap with the supercell's PAW files differs from our DFT code's in HSE06 by −0.093 eV (−2.0%), and in DD-RSH-CAM by −0.162 eV (−2.9%). The conduction-band bottom is set by our DFT code's gap, so depths below it from VASP's cells would change by as much against VASP's own.", "DD-RSH-CAM's share of exact exchange comes from the electronic permittivity in r²SCAN, and wasn't made self-consistent. Fitted to the screening in the random-phase approximation on r²SCAN's bands, its inverse range is 1.43 Å⁻¹.", "The search can still miss a lower structure. In 91 settled defects of a random sample, twelve further random starting structures at each charge that they held lowered the least energy at some Fermi level by over 0.1 eV in 11, in r²SCAN's first supercell. The median of those falls was 0.4 eV (17% of the gap), and the largest 1.9 eV. Counting unstable charges too, 27 of 424 states fell by over 0.1 eV. This record's values include no such further random structures.", "To scale any error here, 0.1 eV is 2.1% of this crystal's gap in HSE06. The tests and other runs of ours that the methods' notes cite mostly used earlier builds of the programs."], "on r²SCAN": ["Aligned by the mean electrostatic potential, HSE06's valence-band top lies 0.72 eV below r²SCAN's, and its conduction-band bottom 0.39 eV above r²SCAN's, whose gap is 3.63 eV with the supercell's settings. Unless it is said below, a deep level stays put while those edges move, so its depth changes by that edge's shift.", "With r²SCAN, VASP also relaxed the states that are stable or nearly so in a larger supercell, of 168 atoms whose images lie 12.8 Å apart, and corrected them likewise. That changed their energies by +0.17 eV at +2, +0.02 eV at +1 with the hole trapped, 0.00 eV at 0 and +0.05 eV at −1. The results include those changes, while the structures and the relaxation that follows a capture are the first cell's. Any other charge takes the change of the nearest one that was repeated without a trapped carrier. Counting from the valence-band top, the first cell alone gave (+2/0) at 0.76 eV; (0/−1) at 4.25 eV. Not all of that is settled.", "At a charge of 0, it has 6 O at 1.82 to 2.18 Å, where Ta had 6 O at 1.84 to 2.15 Å. At a charge of −1, with one unpaired electron and 44% of the atoms' spin on one Nb, it has 6 O at 1.83 to 2.19 Å, where Ta had 6 O at 1.84 to 2.15 Å. At a charge of +2, it has 6 O at 1.81 to 2.22 Å, where Ta had 6 O at 1.84 to 2.15 Å, and one O atom has moved 0.7 Å off its site, and two O have formed a bond of 1.50 Å.", "The following capture's numbers are only for information, and aren't settled, since the energy of one of its two charges isn't. At a charge of +1 the defect can capture an electron from the conduction-band bottom, which frees 4.21 eV. The atoms then move, by 3.5 amu^½ Å in mass-weighted distance, and give 1.14 eV to phonons, so the emission peaks at 3.06 eV. Of that relaxation, 0.30 eV is the correction for the cell's size, mostly for the ions' polarisation beyond it. The motion and its forces are only those within the cell. By the forces that set off that motion, the phonons' mean energy is 53 meV, and so the Huang–Rhys factor is 22. That makes the band 0.58 eV wide at half its height in the cold, and 0.66 eV at 300 K. The two states' parabolas cross 2.0 eV up, which is the classical barrier to capture without light. Any error in HSE06's gap passes into these energies. This capture is at the level (+1/0), 0.53 eV above the valence-band top and 4.21 eV below the conduction-band bottom. That isn't among the levels above, since the state at a charge of +1 misses being stable by 0.14 eV where it comes nearest. In that state the hole traps itself. 67% of its orbital is on one O, with 10% on another O nearby. The first O's 2 bonds to Ta, of 1.98 to 2.14 Å, lengthen by between 0.09 and 0.18 Å, and its bond to Nb, of 2.15 Å, lengthens by 0.09 Å.", "Where Nb has a partly filled d or f shell, its levels are less sure, since r²SCAN misplaces such a shell.", "At a charge of +2, but for the move of the valence-band top to HSE06's, holes are bound hardly more deeply than in the perfect crystal, if at all, and may lie on the host. So that charge isn't counted. The charge +1 misses being stable by 0.14 eV. But its hole is taken to move with the valence-band top from r²SCAN to HSE06, which adds 0.72 eV, while those at +2 aren't, with much the same bonds to the guest. So it may be stable, and its energy and levels aren't settled. Whether a charge more positive than 0 is stable isn't known, since that turns on an energy that this method can't give.", "These numbers aren't settled, and are only for information. With the Fermi level at the valence-band top, the formation energy came out at −1.24 eV at a charge of +2, −0.42 eV at +1 and 9.62 eV at −2. A localised carrier's energy is from an orbital of the distorted cell without it, and moves with its band edge from r²SCAN to HSE06. Counted from the valence-band top, the runs put the level (+2/0) at 0.68 eV.", "O₂ is taken as no richer than at 1000 K and 1 bar, and all else is at 0 K. With the Fermi level less than 0.34 eV below the conduction-band bottom its energy is below zero, so it would form until it had pushed the Fermi level back.", "In such a compound of Ta, HSE06's gap may be too wide as well as too narrow, and the levels' depths err with it. The edges' error also passes into the formation energies of charged states, and of those with a shallow or localised carrier.", "The chemical potentials rest on energies at 0 K in r²SCAN, by our DFT code, of the elements, the host and any competing phases, each relaxed within its symmetry and searched for lower magnetic states in small cells. Those phases were picked from lists of known and predicted crystals by earlier calculations and learned potentials' estimates, so one may have been missed. Unmeasured cells that seem to be only the host with a little of the guest weren't counted.", "The formation energy depends only on the difference between the two chemical potentials, and other pairs may give the same.", "The potentials depend on a compound of which our lists have no measured structure. If it isn't really so stable, the defect would usually cost less."], "on HSE06": ["Our DFT code then relaxed the perfect cell and five of the defect's structures in HSE06, on the same lattice. The perfect cell's atoms moved by up to 0.04 Å, which gained 0.10 eV, and the defect's structures were given the same moves beforehand. The valence-band top and the gap of 4.75 eV are HSE06's by our DFT code for the crystal's own cell, whose atoms were relaxed likewise, but on a k-mesh and with its symmetry kept. That widened the gap by 0.01 eV.", "The study in r²SCAN has these doubts. At a charge of +2, but for the move of the valence-band top to HSE06's, holes are bound hardly more deeply than in the perfect crystal, if at all, and may lie on the host. So that charge isn't counted. The charge +1 misses being stable by 0.14 eV. But its hole is taken to move with the valence-band top from r²SCAN to HSE06, which adds 0.72 eV, while those at +2 aren't, with much the same bonds to the guest. So it may be stable, and its energy and levels aren't settled. Whether a charge more positive than 0 is stable isn't known, since that turns on an energy that this method can't give. The hybrid started only from its structures, so a level beside a charge of +2 isn't settled here either.", "At each structure's end our DFT code searched for a lower electronic state, with the net spin free. The atoms were held in that search, so it can miss a state that is lower only once they have moved. For the states that count it found none more than 0.03 eV lower.", "With r²SCAN, VASP also relaxed the states that are stable or nearly so in a larger supercell, of 168 atoms whose images lie 12.8 Å apart, and corrected them likewise. That changed their energies by +0.17 eV at +2, +0.02 eV at +1, 0.00 eV at 0 and +0.05 eV at −1. HSE06 wasn't run in that cell, and its energies at those charges are given the same changes. Any other charge takes the change of the nearest one that was repeated without a trapped carrier. Where its own hole is spread and not trapped, that state takes the change of the one without it.", "As the Fermi level rises through the gap, the defect's charge seems to go from +2 to 0, then −1, then −2. (+2/0) isn't settled, and came out 0.83 eV above the valence-band top and 3.92 eV below the conduction-band bottom. It takes more than one electron at once (negative U), and there the charge +1 lies 0.33 eV higher. (0/−1) lies 4.32 eV above the valence-band top and 0.43 eV below the conduction-band bottom. (−1/−2) lies 4.70 eV above the valence-band top and 0.05 eV below the conduction-band bottom.", "Counting from the valence-band top, the study from r²SCAN's energies, in HSE06's gap of 4.74 eV on r²SCAN's structure, has (+2/0) at 0.68 eV; (0/−1) at 4.29 eV. Not all of that study's levels are settled.", "At a charge of 0, it has 6 O at 1.80 to 2.18 Å, where Ta had 6 O at 1.83 to 2.15 Å. At a charge of −1, with one unpaired electron and 69% of the atoms' spin on one Nb, it has 6 O at 1.82 to 2.19 Å, where Ta had 6 O at 1.83 to 2.15 Å. At a charge of +2, it has 6 O at 1.79 to 2.22 Å, where Ta had 6 O at 1.83 to 2.15 Å, and one O atom has moved 0.7 Å off its site, and two O have formed a bond of 1.46 Å. At a charge of −2, with two unpaired electrons and 59% of the atoms' spin on one Nb, it has 6 O at 1.95 to 2.18 Å, where Ta had 6 O at 1.83 to 2.15 Å.", "The defect's own relaxation in HSE06 gained 0.04 eV at +2, 0.02 eV at +1, 0.01 eV at 0, 0.10 eV at −1 and 0.17 eV at −2.", "The following capture's numbers are only for information, and aren't settled, since one of its two states isn't counted as stable. At a charge of +2 the defect can capture an electron from the conduction-band bottom, which frees 3.59 eV. Of that relaxation, 0.21 eV is the correction for the cell's size, mostly for the ions' polarisation beyond it. The motion and its forces are only those within the cell. By the forces that set off that motion, the phonons' mean energy is 15 meV, and so the Huang–Rhys factor is 230. That makes the band 0.53 eV wide at half its height in the cold, and 1.01 eV at 300 K. The two states' parabolas cross 0.00 eV up, which is the classical barrier to capture without light. Any error in HSE06's gap passes into these energies. This capture is at the level (+2/+1), 1.16 eV above the valence-band top and 3.59 eV below the conduction-band bottom. That isn't among the levels above, since the state at a charge of +1 misses being stable by 0.33 eV where it comes nearest. In that state, with one unpaired electron and 75% of the atoms' spin on one O, it has 6 O at 1.80 to 2.25 Å, where Ta had 6 O at 1.83 to 2.15 Å.", "Where Nb has a partly filled d or f shell, its levels are less sure, since its starting structures and spins come from semilocal functionals, and a hybrid too can misplace such a shell. That near the conduction-band bottom, and at so high a charge, (−1/−2) may not lie in the gap at all, given the error of the correction for the cell's size.", "In such a compound of Ta, HSE06's gap may be too wide as well as too narrow, and the levels' depths err with it.", "At a charge of +2, some of the holes are in a bond between the host's own O atoms. In HSE06 the lowest such bond that we found in the perfect crystal, calculated likewise, has its own level (+2/0) 0.67 eV above the valence-band top."], "on DD-RSH-CAM": ["Our DFT code then relaxed the perfect cell and five of the defect's structures in DD-RSH-CAM, on the same lattice. The perfect cell's atoms moved by up to 0.07 Å, which gained 0.39 eV, and the defect's structures were given the same moves beforehand. The valence-band top and the gap of 5.64 eV are DD-RSH-CAM's by our DFT code for the crystal's own cell, whose atoms were relaxed likewise, but on a k-mesh and with its symmetry kept. That widened the gap by 0.02 eV. DD-RSH-CAM's share of exact exchange falls from 100% at short range to 19% at long range, which is the inverse of the crystal's electronic permittivity, and is half way between at 0.3 Å. Where a band edge is made of d levels whose shell isn't full, DD-RSH-CAM's gap can be far too wide: by 1 to 3 eV in the monoxides from MnO to NiO (Liu et al., 2020, J. Phys.: Condens. Matter 32, 015502). In our tests it is 0.7 eV too wide in TiO₂, whose shell is empty, and in LiCoO₂, whose cobalt has no moment, it is 6.5 eV where HSE06 gives 4.2.", "The study in r²SCAN has these doubts. At a charge of +2, but for the move of the valence-band top to HSE06's, holes are bound hardly more deeply than in the perfect crystal, if at all, and may lie on the host. So that charge isn't counted. The charge +1 misses being stable by 0.14 eV. But its hole is taken to move with the valence-band top from r²SCAN to HSE06, which adds 0.72 eV, while those at +2 aren't, with much the same bonds to the guest. So it may be stable, and its energy and levels aren't settled. Whether a charge more positive than 0 is stable isn't known, since that turns on an energy that this method can't give. The hybrid started only from its structures, so a level beside a charge of +2 isn't settled here either.", "At each structure's end our DFT code searched for a lower electronic state, with the net spin free. The atoms were held in that search, so it can miss a state that is lower only once they have moved. For the states that count it found none more than 0.03 eV lower.", "With r²SCAN, VASP also relaxed the states that are stable or nearly so in a larger supercell, of 168 atoms whose images lie 12.8 Å apart, and corrected them likewise. That changed their energies by +0.17 eV at +2, +0.02 eV at +1, 0.00 eV at 0 and +0.05 eV at −1. DD-RSH-CAM wasn't run in that cell, and its energies at those charges are given the same changes. Any other charge takes the change of the nearest one that was repeated without a trapped carrier. Where its own hole is spread and not trapped, that state takes the change of the one without it.", "As the Fermi level rises through the gap, the defect's charge seems to go from +2 to 0, then −1, then −2. (+2/0) isn't settled, and came out 1.50 eV above the valence-band top and 4.15 eV below the conduction-band bottom. It takes more than one electron at once (negative U), and there the charge +1 lies 0.15 eV higher. (0/−1) lies 4.83 eV above the valence-band top and 0.81 eV below the conduction-band bottom. (−1/−2) lies 5.28 eV above the valence-band top and 0.37 eV below the conduction-band bottom.", "Counting from the valence-band top, the study from r²SCAN's energies, in HSE06's gap of 4.7 eV, has (+2/0) at 0.68 eV; (0/−1) at 4.29 eV. That puts (+2/0) 4.06 eV and (0/−1) 0.45 eV below HSE06's conduction-band bottom. Not all of that study's levels are settled.", "At a charge of 0, it has 6 O at 1.79 to 2.16 Å, where Ta had 6 O at 1.82 to 2.14 Å. At a charge of −1, with one unpaired electron and 72% of the atoms' spin on one Nb, it has 6 O at 1.81 to 2.17 Å, where Ta had 6 O at 1.82 to 2.14 Å. At a charge of +2, it has 6 O at 1.78 to 2.21 Å, where Ta had 6 O at 1.82 to 2.14 Å, and one O atom has moved 0.7 Å off its site, and two O have formed a bond of 1.45 Å. At a charge of −2, with two unpaired electrons and 65% of the atoms' spin on one Nb, it has 6 O at 1.94 to 2.19 Å, where Ta had 6 O at 1.82 to 2.14 Å.", "The defect's own relaxation in DD-RSH-CAM gained 0.06 eV at +2, 0.05 eV at +1, 0.01 eV at 0, 0.15 eV at −1 and 0.30 eV at −2.", "The following capture's numbers are only for information, and aren't settled, since one of its two states isn't counted as stable. At a charge of +2 the defect can capture an electron from the conduction-band bottom, which frees 3.99 eV. Its luminescence isn't settled, since with the atoms held the charge of +1 didn't stay on the defect, so these numbers are only for information. The atoms then move, by 5.3 amu^½ Å in mass-weighted distance, and give 3.62 eV to phonons, so the emission peaks at 0.37 eV. Of that relaxation, 0.19 eV is the correction for the cell's size, mostly for the ions' polarisation beyond it. The motion and its forces are only those within the cell. By the forces that set off that motion, the phonons' mean energy is 12 meV, and so the Huang–Rhys factor is 311. That makes the band 0.48 eV wide at half its height in the cold, and 1.03 eV at 300 K. The two states' parabolas cross 0.01 eV up, which is the classical barrier to capture without light. Any error in DD-RSH-CAM's gap passes into these energies. This capture is at the level (+2/+1), 1.65 eV above the valence-band top and 3.99 eV below the conduction-band bottom. That isn't among the levels above, since the state at a charge of +1 misses being stable by 0.15 eV where it comes nearest. In that state, with one unpaired electron and 82% of the atoms' spin on one O, it has 6 O at 1.79 to 2.27 Å, where Ta had 6 O at 1.82 to 2.14 Å.", "Where Nb has a partly filled d or f shell, its levels are less sure, since its starting structures and spins come from semilocal functionals, and a hybrid too can misplace such a shell.", "At a charge of +2, some of the holes are in a bond between the host's own O atoms. In DD-RSH-CAM the lowest such bond that we found in the perfect crystal, calculated likewise, has its own level (+2/0) 1.27 eV above the valence-band top."]}, "run_times": ["HSE06 single point, with a search for lower states, in our DFT code, 2 runs (70 atoms): 444 to 2,035 s each on 8 vCPUs (AMD EPYC, Intel Xeon).", "HSE06 relaxation, with a search for lower states, in our DFT code (70 atoms): 16 s on one H200.", "HSE06 band edges of the host in our DFT code (14 atoms): 24 s on 16 vCPUs (AMD EPYC).", "HSE06 relaxation of the host's own cell in our DFT code (14 atoms): 191 s on 8 vCPUs (Intel Xeon).", "HSE06 band edges of the host in our DFT code (14 atoms): 157 s on 8 vCPUs (Intel Xeon).", "HSE06 relaxation, with a search for lower states, in our DFT code, 5 runs (70 atoms): 746 to 4,308 s each on 8 vCPUs (Intel Xeon).", "DD-RSH-CAM single point, with a search for lower states, in our DFT code, 2 runs (70 atoms): 620 to 2,486 s each on 8 vCPUs (AMD EPYC, Intel Xeon).", "DD-RSH-CAM relaxation, with a search for lower states, in our DFT code, 6 runs (70 atoms): 625 to 9,505 s each on 8 vCPUs (AMD EPYC, Intel Xeon).", "DD-RSH-CAM band edges of the host in our DFT code (14 atoms): 86 s on 16 vCPUs (AMD EPYC).", "DD-RSH-CAM relaxation of the host's own cell in our DFT code (14 atoms): 487 s on 8 vCPUs (Intel Xeon).", "DD-RSH-CAM band edges of the host in our DFT code (14 atoms): 159 s on 8 vCPUs (AMD EPYC).", "HSE06 single point of a reference in our DFT code, 2 runs (1 atoms): 20 to 27 s each on 8 vCPUs (AMD EPYC).", "r²SCAN single point, with a search for lower states, in our DFT code, 4 runs (70 atoms): 41 to 222 s each on 8 vCPUs (AMD EPYC, Intel Xeon).", "r²SCAN single point of a reference in our DFT code, 2 runs (1 atoms): 4 to 5 s each on 8 vCPUs (AMD EPYC).", "G₀W₀ of the host in our DFT code (14 atoms): 18 s on 16 vCPUs (AMD EPYC).", "G₀W₀ of a doped supercell in our DFT code (70 atoms): 81 s on 16 vCPUs (Intel Xeon)."]}